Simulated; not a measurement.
{"formula": "SrYMg2", "space_group": "P4/mmm", "property": "orbital make-up of the electronic states", "method": {"name": "r²SCAN, with Löwdin's projections of the states", "program": "our DFT code", "known_error": "In our tests on 61 crystals, our DFT code and VASP agreed within 0.05 eV on a centre and 1 point on a share nine times in ten, but another choice of orbitals often changes a share by 10 to 60% of itself, and typically moves a centre by 0.1 eV, or by 0.3 for an early metal's d and 0.7 for a metal's p."}, "notes": ["Our DFT code projects the states on free atoms' orbitals, made orthogonal by Löwdin's method, and our own script averages over energy, so counts and shares are approximate.", "A shell's centre is the mean energy of the middle 80% of its filled states, over all its element's atoms, and its marks are the means around their 10% and 90% points. Its count includes its share of the bonds, so a formally empty shell has one too.", "Energies are from the Fermi level, and states are counted down to −17 eV. A shell may have gaps between its marks, so its centre is a mean and needn't be a level. Weight in a distant band can pull a mark far out, and the centre too.", "Densities of states are of both spins, and are converged to about 5%, except beside narrow peaks and in dips. Those at the Fermi level are averaged over about 0.1 eV, so beside a steep edge they take in its tail.", "The rest of the states lies in shells that aren't named, such as most elements' outer s, or in no orbital, as between the atoms. Most metals' empty p shells aren't projected on, so their neighbours' counts and shares take in part of that weight.", "The empty d shell of Sr is projected on for the shares, and not for the counts.", "The d shells of Sr and Y are wide enough to take in part of the neighbours' states, so their weight in the filled states and at the Fermi level can be too high."], "values": {"filled_shells": {"Y 4d": {"electrons_per_atom": 2.5, "centre_eV": -1.02, "lower_mark_eV": -2.6, "upper_mark_eV": -0.2}}, "states_at_the_fermi_level_per_eV_per_atom": 0.75, "mean_states_per_eV_per_atom_in_ranges_from_the_fermi_level": {"−1.5 to 0 eV": 0.72, "−0.3 to 0 eV": 0.65, "0 to 0.3 eV": 0.98, "0 to 1.5 eV": 0.83}, "shares_at_the_fermi_level_percent": {"Y 4d": 42, "Sr 4d": 27, "the rest": 31}, "states_at_the_fermi_level_per_eV_per_atom_of_its_element": {"Sr 4d": 0.81, "Y 4d": 1.27}}, "structure": {"cell": {"a": 5.705, "c": 3.879}, "sites": [["Sr", "1a", 0, 0, 0], ["Y", "1c", 0.5, 0.5, 0], ["Mg", "2e", 0, 0.5, 0.5]], "relaxed_in": "r²SCAN", "starting_structure": "a calculated one from the Alexandria database"}, "ground_state": {"method": "r²SCAN", "program": "our DFT code", "energy_above_hull_meV_per_atom": 71, "magnetic_order": "none"}, "notes_on_the_results": {"notes": ["Within 1.5 eV of the Fermi level the density of states, per eV and atom and averaged over about 0.1 eV, is highest (1.16) at +1.35 eV. Within 1.5 eV of the Fermi level it is lowest (0.37) at the lower end of that range."]}, "run_times": {"this_property": ["Our DFT code, r²SCAN single point with density of states, 2 runs (4 atoms, 324 k-points, 2,448-point k-mesh for the density of states): 39 to 41 s each on 4 vCPUs (Intel Xeon).", "Of these, the runs added for the analysis of the shells (methods run: r²SCAN) used 2.7 vCPU-minutes.", "Of these, the runs added for the analysis of the Fermi level (methods run: r²SCAN) used 2.6 vCPU-minutes.", "A calculation may also rest on runs that weren't added for it."]}}